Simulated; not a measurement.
{"formula": "SrRh2(SeO3)4", "space_group": "P2/m", "property": "refractive index and optical absorption", "method": {"name": "r²SCAN by independent particles, moved to HSE06's gap, without excitons, local fields, phonons or spin–orbit coupling", "program": "dft", "known_error": "In our tests on 54 crystals with direct gaps over 1.2 eV, it missed the refractive index measured below the gap by 3% on average, while Abbe numbers were about a quarter too high, and absorption near the edge was often only half the measured."}, "notes": ["If this gap lies between the filled and the empty d levels of Rh, excitations within that shell can absorb light far below it.", "The onsets share the error of HSE06's gap. In our tests on 13 compounds of Ru, Rh or Os without moments, to which it gave under 2.3 eV, HSE06's gap was always wider than the measured one, by 0.35 eV on average.", "Coordinates of k are in the reciprocal axes of the conventional cell.", "The remaining notes are on the crystal's structure and ground state.", "In our tests on compounds of Rh, Ir, Pd, Pt or Au with oxygen or a halogen, the gap in r²SCAN was typically 30 to 50% narrower than HSE06's, which may itself be too wide."], "structure": {"cell": {"a": 7.026, "b": 5.383, "c": 7.021, "beta": 91.63}, "sites": [["Sr", "1a", 0, 0, 0], ["Rh", "1c", 0, 0, 0.5], ["Rh", "1e", 0.5, 0.5, 0], ["Se", "2m", 0.4176, 0, 0.7746], ["Se", "2n", 0.213, 0.5, 0.3995], ["O", "2m", 0.2829, 0, 0.5702], ["O", "2n", 0.4144, 0.5, 0.2734], ["O", "4o", 0.0785, 0.2587, 0.3026], ["O", "4o", 0.314, 0.2335, 0.9071]], "relaxed_in": "r²SCAN", "starting_structure": "a guess, made by putting other elements into another crystal's structure, and relaxing or resizing it with learned potentials"}, "values": {"refractive_index_at_long_wavelengths": 2.04, "electronic_permittivity": 4.17, "refractive_index_at_589_nm": 2.1, "refractive_index_at_589_nm_by_polarisation": {"at 43° from c": 2.07, "at 42° from a": 2.09, "along b": 2.14}, "birefringence_at_long_wavelengths": 0.071, "birefringence_at_589_nm": 0.073, "abbe_number": 24, "onset_of_direct_absorption_at_1_per_μm_eV": 3.44, "onset_above_band_gap_eV": 0.19, "onset_of_direct_absorption_at_10_per_μm_eV": 4.13, "direct_absorption_at_589_nm_per_μm": 0, "efficiency_of_an_ideal_solar_cell_0.5_μm_thick_by_direct_absorption_percent": 1.2}, "ground_state": {"method": "r²SCAN", "program": "dft", "energy_above_hull_meV_per_atom": 0, "magnetic_order": "none"}, "notes_on_the_results": {"notes": ["Every transition is moved up by 1.58 eV, which makes the least direct gap 3.32 eV, as in HSE06. The band gap in HSE06 is 3.25 eV, and without phonons nothing is absorbed between the two.", "The transition across r²SCAN's least direct gap, at the zone-boundary point k = (0, 0.5, 0.5), is forbidden or nearly so: its Kane energy 2|p|²/m is under 0.01 eV. The first transition at that point whose mean Kane energy is 1 eV or more lies 2.16 eV higher.", "Some polarisation reaches 1 per μm at 3.39 eV, and at 3.77 eV all of them do, a spread of 0.38 eV. The first polarisation lies at 33° from c and the last at 18° from a, 37° apart. In between, the strongest absorption falls back to 1.1 per μm, at 3.60 eV.", "Up to 10 eV, the mean ε₂, smoothed, has peaks of 0.99 at 4.2 eV, 6.0 at 6.2 eV and 4.4 at 8.5 eV."]}, "run_times": {"this_property": ["HSE06 single point with band energies, 2 runs (19 atoms, 48 k-points): 35 s (bands at 1 k-point) and 39 s (bands at 7 k-points) on 16 vCPUs (AMD EPYC).", "r²SCAN single point with independent-particle optics, 2 runs (19 atoms, 72 k-points): 33 s (1 k-point for the optics, 43 empty bands) and 7.2 min (73 empty bands) on 4 vCPUs (AMD EPYC).", "Together these used 51 vCPU-minutes."]}}